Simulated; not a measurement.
{"formula": "SrMg8Ag4", "space_group": "I4/mmm", "property": "orbital make-up of the electronic states", "method": {"name": "r²SCAN, with Löwdin's projections of the states", "program": "our DFT code", "known_error": "In our tests on 61 crystals, our DFT code and VASP agreed within 0.05 eV on a centre and 1 point on a share nine times in ten, but another choice of orbitals often changes a share by 10 to 60% of itself, and typically moves a centre by 0.1 eV, or by 0.3 for an early metal's d and 0.7 for a metal's p."}, "notes": ["Our DFT code projects the states on free atoms' orbitals, made orthogonal by Löwdin's method, and our own script averages over energy, so counts and shares are approximate.", "A shell's centre is the mean energy of the middle 80% of its filled states, over all its element's atoms, and its marks are the means around their 10% and 90% points. Its count includes its share of the bonds, so a formally empty shell has one too.", "Energies are from the Fermi level, and states are counted down to −12 eV. A shell may have gaps between its marks, so its centre is a mean and needn't be a level. Weight in a distant band can pull a mark far out, and the centre too.", "Densities of states are of both spins, and are converged to about 5%, except beside narrow peaks and in dips. Those at the Fermi level are averaged over about 0.1 eV, so beside a steep edge they take in its tail.", "The empty d shell of Sr is projected on for the shares, and not for the counts.", "The d shell of Sr is wide enough to take in part of the neighbours' states, so its weight at the Fermi level can be too high."], "caution": "Some of these results are doubtful; see the notes after them.", "structure": {"cell": {"a": 9.924, "c": 5.686}, "sites": [["Sr", "2a", 0, 0, 0], ["Mg", "8i", 0.3474, 0, 0], ["Mg", "8j", 0.2791, 0.5, 0], ["Ag", "8f", 0.25, 0.25, 0.25]], "relaxed_in": "r²SCAN", "starting_structure": "a calculated one from the Alexandria database"}, "values": {"filled_shells": {"Ag 4d": {"electrons_per_atom": 9.9, "centre_eV": -5.21, "lower_mark_eV": -5.9, "upper_mark_eV": -4.4}}, "states_at_the_fermi_level_per_eV_per_atom": 0.48, "mean_states_per_eV_per_atom_in_ranges_from_the_fermi_level": {"−1.5 to 0 eV": 0.38, "−0.3 to 0 eV": 0.44, "0 to 0.3 eV": 0.48, "0 to 1.5 eV": 0.36}, "shares_at_the_fermi_level_percent": {"Sr 4d": 22, "Ag 4d": 3, "the rest": 76}, "states_at_the_fermi_level_per_eV_per_atom_of_its_element": {"Sr 4d": 1.34, "Ag 4d": 0.041}}, "ground_state": {"method": "r²SCAN", "program": "our DFT code", "energy_above_hull_meV_per_atom": 23, "magnetic_order": "none"}, "notes_on_the_results": {"notes": ["Within 1.5 eV of the Fermi level the density of states, per eV and atom and averaged over about 0.1 eV, is highest (0.50) at +0.05 eV. Within 1.5 eV of the Fermi level it is lowest (0.26) at the upper end of that range.", "The rest of the states lies in shells that aren't named, such as most elements' outer s, or in no orbital, as between the atoms. At the Fermi level it is so large that the named shells are a poor description. Most metals' empty p shells aren't projected on, so their neighbours' counts and shares take in part of that weight."]}, "run_times": {"this_property": ["Our DFT code, r²SCAN single point with density of states, 2 runs (13 atoms, 7×7×7 k-mesh, 13×13×13 k-mesh for the density of states): 28 to 31 s each on 16 vCPUs (AMD EPYC).", "Of these, the runs added for the analysis of the shells (methods run: r²SCAN) used 8.3 vCPU-minutes.", "Of these, the runs added for the analysis of the Fermi level (methods run: r²SCAN) used 7.5 vCPU-minutes.", "A calculation may also rest on runs that weren't added for it."]}}